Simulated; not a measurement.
{"formula": "Ba3Bi2ZnO9", "space_group": "P-3m1", "property": "lattice thermal conductivity", "of": {"temperature_K": 300}, "method": {"name": "harmonic phonons by finite displacements in r²SCAN", "program": "Our DFT code for the forces and phonopy 4.13 for the interpolation, with our own scripts for the force constants and sums", "known_error": "In our tests of r²SCAN, 11 of 136 crystals with a measured structure had an imaginary mode, and in 7 crystals whose lowest mode was at 20i to 73i cm⁻¹, VASP's lay within 9 cm⁻¹ of it."}, "notes": ["The electrons are smeared by 0.15 eV, which weakens any anomaly that comes from the Fermi surface.", "In a metal an imaginary mode can depend on the functional: in our test on a compound without moments, one of about 70i cm⁻¹ in r²SCAN was a real 75 in PBEsol.", "The k-points can move a metal's low modes far: in our tests a denser mesh raised one by half in one metal, and made a large imaginary one real in another.", "The vibrations are calculated without spin–orbit coupling, which can shift them with such heavy atoms."], "caution": "Some of these results are doubtful; see the notes after them.", "values": {"conductivity_W_per_m_K": null}, "structure": {"cell": {"a": 5.933, "c": 7.294}, "sites": [["Ba", "1a", 0, 0, 0], ["Ba", "2d", "1/3", "2/3", 0.3424], ["Bi", "2d", "1/3", "2/3", 0.8221], ["Zn", "1b", 0, 0, 0.5], ["O", "3e", 0.5, 0, 0], ["O", "6i", 0.1652, 0.8348, 0.6676]], "relaxed_in": "r²SCAN", "starting_structure": "a calculated one, made by putting other elements into a structure from the Materials Project or the Crystallography Open Database and relaxing it with the learned potential PET-OMat"}, "ground_state": {"method": "r²SCAN", "program": "our DFT code", "energy_above_hull_meV_per_atom": 0, "magnetic_order": "none"}, "notes_on_the_results": {"notes": ["No conductivity was calculated, since the Boltzmann equation needs every phonon to be real.", "The imaginary modes weren't calculated again with more k-points, although too few can make one where the bands are steep.", "There are imaginary modes at 2 of the 4 wavevectors that were calculated. The lowest calculated mode is 79i cm⁻¹ at A. It has 100% of its kinetic energy on O. O moves furthest. So the crystal, as calculated, would distort at 0 K, unless zero-point motion prevents it. Heat can make such a structure stable, which harmonic phonons can't show.", "The remaining notes are on the crystal's structure and ground state.", "The ground state's bands, in r²SCAN, touch or overlap only slightly, and that functional can close a real gap.", "Spin–orbit coupling takes the ground state's density of states at the Fermi level from 0.09 to 0.07 per eV per atom."]}, "run_times": {"this_property": ["Our DFT code, r²SCAN single point (15 atoms, 288 k-points): 24 s on 4 vCPUs (AMD EPYC).", "Our DFT code, r²SCAN single point, 56 runs: from 15 s (15 atoms, 288 k-points) to 70 s (30 atoms, 144 k-points) on 16 vCPUs (AMD EPYC), summing to 40 min.", "phonopy, phonon spectrum and thermal properties from given force constants (15 atoms): 2 s on 4 vCPUs (AMD EPYC).", "phonopy, phonon density of states from given force constants (15 atoms): 1 s on 4 vCPUs (AMD EPYC).", "Together these used 11 vCPU-hours."]}}